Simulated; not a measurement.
{"formula": "BaO2", "space_group": "I4/mmm", "property": "core-level binding energy in X-ray photoemission", "of": {"line": "Ba 3d5/2"}, "method": {"name": "HSE06 without the valence electrons' spin–orbit coupling, with a core electron taken out of one atom in a supercell of 48 atoms, and the valence electrons relaxed (ΔSCF)", "program": "dft", "known_error": "In our tests without moments, this calculation in HSE06 put 15 measured lines of elements past Ti too low by 0.4 to 2.8 eV, and in our runs it put the 3d lines of Ba and Cs about 5 eV below estimates that add r²SCAN's shift to the metal's measured line, so only differences between one element's crystals should be set against measurements."}, "notes": ["The hole leaves the supercell charged. The DFT code adds 0.67 eV for its periodic images, with the electrons' permittivity of 3.3 to 3.5 that it gives in r²SCAN.", "Counted from the valence band's top, an energy tells as much of that top as of the atom's charge, and a spectrum that is counted from the Fermi level would lie higher.", "The energies are the calculation's own, with no measured line to set their scale. In the supercell, the DFT code's search for a lower state of the electrons was off. Satellites, vibrations and surfaces are left out.", "The remaining notes are on the crystal's structure and ground state.", "The gap in r²SCAN is typically 20 to 30% too narrow, by our tests."], "caution": "The crystal's structure or ground state is in some doubt; see the notes after the results.", "structure": {"cell": {"a": 3.81, "c": 6.858}, "sites": [["Ba", "2a", 0, 0, 0], ["O", "4e", 0, 0, 0.3921]], "relaxed_in": "r²SCAN", "starting_structure": "a measured one from the Crystallography Open Database"}, "values": {"binding_energy_from_the_valence_band_top_eV": 774.14, "counted_from": "the valence band's top"}, "ground_state": {"method": "r²SCAN", "program": "dft", "energy_above_hull_meV_per_atom": 0, "magnetic_order": "none"}, "notes_on_the_results": {"notes": ["The same calculation in plain r²SCAN gives 777.69 eV. Part of that difference is the core's own, and alike in all of the element's crystals.", "The remaining notes are on the crystal's structure and ground state.", "Learned potentials relaxed some other structures of this formula and put them higher, and DFT didn't calculate them, so one may still be lower."]}, "run_times": {"this_property": ["HSE06 single point (3 atoms, 128 k-points): 4 s on 16 vCPUs (AMD EPYC).", "r²SCAN DFPT permittivity and Born charges with their ground state (3 atoms, 432 k-points, 432-point k-mesh for the density and further k-points of its own for the field's response): 6 s on 4 vCPUs (AMD EPYC).", "pydefect, image-charge correction: 1 s on 4 vCPUs (AMD EPYC).", "HSE06 ΔSCF core-level binding energy from a ground state and a spin-polarised core-hole run (48 atoms, 2×2×2 k-mesh): 8.4 min on 16 vCPUs (AMD EPYC).", "r²SCAN single point (3 atoms, 128 k-points): 4 s on 4 vCPUs (AMD EPYC).", "r²SCAN ΔSCF core-level binding energy from a ground state and a spin-polarised core-hole run (48 atoms, 2×2×2 k-mesh): 28 s on 16 vCPUs (AMD EPYC).", "Together these used 2.4 vCPU-hours."]}}